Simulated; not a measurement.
{"formula": "LiCeOSe", "space_group": "P4/nmm", "property": "electric field gradients and quadrupole couplings", "method": {"name": "r²SCAN", "program": "dft", "known_error": "In our tests on 74 crystals, none a known magnet or with a U, 83 quadrupole couplings lay typically 10% from the measured ones, but small ones can be far off, and in four salts with nearly degenerate d orbitals Fe's Mössbauer splittings were mostly 1.6 to 3 times too large."}, "notes": ["The gradients are for atoms at rest. Vzz is the tensor's principal value of largest size. A coupling is the size of eQVzz/h, for the isotope's tabulated quadrupole moment Q (Stone, IAEA, INDC(NDS)-0833, 2021).", "Spin–orbit coupling is left out, which can move the gradients at and beside Ce. In our tests it moved some heavy elements' by next to nothing, and Bi's in Bi₂Se₃ by over half.", "The gradients are those of the magnetic state, whose order, uneven filling of the orbitals or slight distortion can give a site a gradient or an asymmetry that the structure's symmetry forbids. Where it makes a site's atoms differ, the largest is given. An NQR line leaves out the hyperfine field of that order, which would split it.", "The remaining notes are on the crystal's structure and ground state.", "r²SCAN leaves the 4f electron of trivalent Ce at the Fermi level, which can make an insulator a metal. A partly filled 4f shell has several states in r²SCAN, and a calculation can end in one that is up to 0.1 eV per atom above the lowest.", "Beside the open 4f shell of trivalent Ce, Eu or Yb, the gap in r²SCAN usually opens at the 4f levels, and was 4 to 8 times too narrow in our tests on five oxides.", "r²SCAN can choose the wrong magnetic order, or give one to a crystal that really has none."], "caution": "Some of these results are doubtful; see the notes after them.", "values": {"sites": {"Li": {"Vzz_1e21_V_per_m2": -0.029, "asymmetry": 0.12, "Vzz_axis": "along c", "isotope": "7Li", "quadrupole_coupling_size_MHz": 0.028, "highest_NQR_line_MHz": 0.014}, "Ce": {"Vzz_1e21_V_per_m2": null}, "O": {"Vzz_1e21_V_per_m2": -0.51, "asymmetry": 0.86, "isotope": "17O", "quadrupole_coupling_size_MHz": 0.314, "highest_NQR_line_MHz": 0.085}, "Se": {"Vzz_1e21_V_per_m2": -0.98, "asymmetry": 0.89}}}, "structure": {"origin_choice": 2, "cell": {"a": 4.055, "c": 9.016}, "sites": [["Li", "2a", 0.75, 0.25, 0], ["Ce", "2c", 0.25, 0.25, 0.3672], ["O", "2b", 0.75, 0.25, 0.5], ["Se", "2c", 0.25, 0.25, 0.8282]], "relaxed_in": "r²SCAN", "starting_structure": "a calculated one from the Open Quantum Materials Database"}, "ground_state": {"method": "r²SCAN", "program": "dft", "energy_above_hull_meV_per_atom": 0, "magnetic_order": "antiferromagnetic", "kind_of_order_is_decided_in_this_method": false}, "notes_on_the_results": {"notes": ["In 10²¹ V/m², Vzz comes out as +8.78 (asymmetry 0.40) at Ce. That isn't given as a value, since the f shell may be partly filled, and this calculation can't be relied on for which of its orbitals are filled.", "Where the asymmetry is near 1, Vzz's sign and axis say little.", "The remaining notes are on the crystal's structure and ground state.", "The magnetic order is undecided, since the states that were compared may fill their orbitals differently.", "In its magnetic order, a distortion shifts atoms by up to 0.01 Å, which is averaged out in the structure that is given."]}, "run_times": {"this_property": ["r²SCAN single point with electric field gradients (16 atoms, 126 k-points, spin-polarised): 4.4 min on 16 vCPUs (Intel Xeon)."]}}